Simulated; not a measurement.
{"formula": "PbB4O7", "space_group": "Pmn2_1", "property": "the formation energy and the cohesive energy", "method": {"name": "the RPA on formation and cohesion, starting from the crystal as relaxed in r²SCAN", "program": "VASP 6.6.1", "as_run": ["VASP calculated the energy by the RPA, with exact exchange, on r²SCAN's orbitals, for the structure that r²SCAN relaxed, and moved no atom."], "by_quantity": ["formation energy, cohesive energy: RPA"], "in_general": "Exact exchange plus correlation in the random-phase approximation (RPA), on r²SCAN's orbitals, for the relaxed crystal, its elements and most free atoms, without vibrations. It takes metals and magnets. In our tests it missed 41 measured formation enthalpies by 0.05 eV per atom on average, and r²SCAN by 0.07. Twelve light insulators' cohesive energies were 0.1 to 0.4 eV per atom below the measurements in Goldzak et al. (2022). VASP gives the exchange and correlation energies. In a second check, our DFT code repeats them for the crystal and most elements, but no free atom. Our own scripts combine and extrapolate runs with several cutoffs, k-meshes, boxes and frozen cores.", "caveats": ["In our tests the RPA bound most nonmagnetic oxides and fluorides too weakly, usually by under 0.1 eV per atom, and at worst by about 0.2.", "The error is judged from the changes with the k-mesh and from tests against a second program. The cohesive energy's error also has an allowance for the free atoms, which is largest, and partly a guess, for an open d shell. Both errors leave out the RPA's own error.", "The RPA's orbitals, r²SCAN's and not PBEsol's, were chosen here partly because they matched measured energies and volumes slightly better, in tests that may have included this crystal."]}, "notes": ["VASP calculated the energy by the RPA, with exact exchange, on r²SCAN's orbitals, for the structure that r²SCAN relaxed, and moved no atom.", "The exact exchange has a correction for the frozen outer core of Pb, from separate runs with and without those shells in the valence.", "The error is judged from the changes with the k-mesh and from tests against a second program. The cohesive energy's error also has an allowance for the free atoms, which is largest, and partly a guess, for an open d shell. Both errors leave out the RPA's own error. Between two forms of one formula the elements cancel, which usually leaves an error of 0.01 to 0.025 eV per atom. The calculations went as far as 18 k-points for PbB₄O₇, with reduced cutoffs on the finest mesh."], "structure": {"cell": {"a": 10.858, "b": 4.46, "c": 4.249}, "sites": [["Pb", "2a", 0, 0.1962, 0], ["B", "4b", 0.1221, 0.6741, 0.4926], ["B", "4b", 0.2485, 0.8233, 0.9653], ["O", "2a", 0, 0.7641, 0.3852], ["O", "4b", 0.1367, 0.7304, 0.8245], ["O", "4b", 0.1446, 0.3609, 0.419], ["O", "4b", 0.2194, 0.872, 0.3197]], "relaxed_in": "r²SCAN", "starting_structure": "a measured one from the Crystallography Open Database"}, "values": {"formation_energy_by_the_RPA_in_eV_per_atom": -2.47, "cohesive_energy_by_the_RPA_in_eV_per_atom": 6.01}, "notes_on_the_results": {"notes": ["Formation energy by the RPA: −2.47 ± 0.03 eV per atom, from fcc Pb (space group Fm-3m), α-rhombohedral B (space group R-3m) and O₂ molecules, whose energies were found beforehand. Solid Pb and B are as r²SCAN+rVV10 relaxed them.", "r²SCAN itself gives a formation energy of −2.424 eV per atom. In our tests the RPA bound most nonmagnetic oxides and fluorides too weakly, usually by under 0.1 eV per atom, and at worst by about 0.2.", "Cohesive energy by the RPA: 6.01 ± 0.05 eV per atom, from free atoms, without zero-point motion. For comparison, it gives 3.00 for fcc Pb, 5.59 for α-rhombohedral B and 2.46 for O₂ molecules, in eV per atom.", "r²SCAN itself gives a cohesive energy of 6.38 eV per atom. On the same structure as the RPA, exact exchange alone gives 4.3 eV per atom. All of these leave out spin–orbit coupling, which lowers a free atom of Pb, whose shell is open. That alone would make a measured cohesive energy lower, by up to about 0.12 eV per atom."], "on_the_method": {"uncertainty_of_the_calculation": {"formation energy": "0.03 eV per atom", "cohesive energy": "0.05 eV per atom"}}}, "run_times": {"this_calculation": ["Choice of k-meshes: 2 s on 4 vCPUs (Intel Xeon).", "VASP, r²SCAN ground state, 4 runs (24 atoms): from 28 s (4 k-points) to 8.9 min (432 k-points) on 16 vCPUs, summing to 11 min.", "VASP, RPA@r²SCAN total energy with its ground state (24 atoms, 4 k-points, 540 eV cutoff, all bands, 360 eV response cutoff): 74 min on 32 vCPUs (AMD EPYC).", "VASP, EXX@r²SCAN energy with its ground state, 2 runs (24 atoms, 8 k-points): 2.6 to 2.7 min each on 16 vCPUs.", "VASP, RPA@r²SCAN total energy at reduced cutoffs with its ground state (24 atoms, 4 k-points, 400 eV cutoff, bands to 220 eV, 150 eV response cutoff): 6.1 min on 16 vCPUs (Intel Xeon).", "VASP, RPA@r²SCAN total energy at reduced cutoffs with its ground state, 2 runs (24 atoms, 400 eV cutoff, bands to 220 eV, 150 eV response cutoff): 9.5 min (9 k-points) and 33 min (18 k-points) on 32 vCPUs (AMD EPYC).", "Together these used 68 vCPU-hours."]}}